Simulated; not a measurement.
{"material": "amorphous Ti₅₂Nb₄₈ oxide", "family": "optical oxide films and glasses", "design": {"base": "Ti", "second": "Nb", "second_percent": 48, "third": null, "third_percent": 0, "fourth": null, "fourth_percent": 0}, "nominal_atomic_percent": {"Nb": 14.81, "O": 69.14, "Ti": 16.05}, "method": "One cell of this glass, which learned potentials quenched from the melt and DFT then relaxed. One cell's values scatter about the glass's. Springs kept the hot anions from pairing. So fast a quench leaves more disorder than a real glass has, and the composition may really crystallise or unmix. VASP then calculated the cells in r²SCAN+rVV10 at one k-point, without spin. A cell counts as relaxed if no force is over 0.15 eV/Å. A learned potential proposes how the ions follow a strain or a field, and directions in which it slides are pinned. That can leave one cell's modulus a fifth too high. The moduli are Voigt's averages, an upper bound. Neighbours are counted within 1.32 times the cation's usual distance to its three nearest anions, and their means are over the cations. The mean bond length averages each kind of bond's median. The formation energy is from the elements' crystals and molecules, whose runs had their own cutoff and k-meshes, with no correction. The electrons' responses are plain r²SCAN's. The spectrum is of independent electrons on a finer mesh, with the empty bands raised by HSE06's shift. Tauc's line is fitted where α is 30,000 to 200,000 per cm, and no gap is given where it ends well below the cells' lowest transitions. The index is at 633 nm, from ε∞ in a finite field, with that spectrum's dispersion.", "check_against_measurements": {"summary": "Against measurements on dense films and bulk glasses of oxides and oxynitrides, this method's mean error, and its root-mean-square error in a change, were: density 1% low and 5% (45 cases); Young's modulus 18% low and 21% (29 cases); index 1% high and 3% (34 cases); dielectric constant κ 3% low and 37% (76 cases); Tauc gap 13% low and 23% (31 cases, and 1 with no value). Over amorphous materials of all sorts, they were 1% high and 2% for 50 bond lengths, and 1% high and 13% for 53 coordination numbers. No formation energy or thermal conductivity was compared.", "properties": {"density": {"bar": "met", "least_change_taken_as_resolved": "12%"}, "Young's modulus": {"bar": "missed, with an error in a change of 21% (23% among films), against a bar of 11% and 64% for predicting no change", "least_change_taken_as_resolved": "26%"}, "refractive index": {"bar": "missed, with an error in a change of 4.1% among films, against a bar of 3.5% and 19% for predicting no change", "least_change_taken_as_resolved": "7%"}, "dielectric constant κ": {"bar": "missed, with an error in a change of 37% (45% among films), against a bar of 15% and 90% for predicting no change", "least_change_taken_as_resolved": "57%"}, "Tauc gap": {"bar": "missed, with an error in a change of 23%, against a bar of 9% and 39% for predicting no change", "least_change_taken_as_resolved": "26%"}, "mean bond length": {"bar": "missed, with an error in a change of 2.7% among films, against a bar of 2% and 22% for predicting no change", "least_change_taken_as_resolved": "4%"}, "mean coordination number": {"bar": "missed, with an error in a change of 13% (15% among films), against a bar of 10% and 69% for predicting no change", "least_change_taken_as_resolved": "17%"}}}, "atoms_in_the_cell": {"Nb": 16, "O": 72, "Ti": 16}, "density_g_per_cm3": 4.309, "youngs_modulus_gpa": 93.71, "mean_coordination": 5.625, "mean_bond_length_angstrom": 1.956, "formation_energy_ev_per_atom": -3.043, "bulk_modulus_gpa": 71.566, "shear_modulus_gpa": 36.555, "failures": [], "structure_from_the_learned_potential": {"cubic_cell_side_angstrom": 10.931, "positions_angstrom": {"Nb": [[3.773, 5.372, 5.79], [5.139, 0.412, 5.565], [6.99, 10.804, 2.986], [3.634, 6.618, 9.231], [10.59, 7.917, 1.98], [0.946, 9.835, 7.703], [2.646, 9.816, 1.288], [9.9, 9.642, 10.054], [5.705, 3.938, 10.01], [1.538, 4.892, 0.933], [8.91, 10.382, 5.697], [7.588, 3.732, 1.818], [9.246, 5.965, 10.238], [7.076, 3.695, 5.218], [4.322, 10.242, 8.711], [2.44, 1.909, 6.454]], "O": [[0.45, 8.586, 8.965], [1.932, 8.718, 6.469], [8.883, 10.341, 3.634], [5.778, 3.217, 2.619], [5.353, 5.564, 9.045], [3.596, 8.338, 8.523], [8.968, 7.338, 2.65], [6.987, 5.327, 2.88], [9.763, 2.615, 8.982], [2.558, 8.14, 3.785], [1.994, 6.102, 5.109], [10.659, 10.901, 8.907], [6.924, 7.777, 0.859], [2.222, 3.713, 5.942], [4.492, 6.963, 5.265], [8.011, 2.785, 6.407], [1.885, 2.467, 8.385], [2.061, 0.591, 0.185], [3.36, 1.392, 4.822], [5.499, 4.822, 0.715], [4.398, 9.769, 5.009], [6.946, 2.779, 0.181], [7.09, 1.153, 9.182], [10.604, 4.088, 4.634], [10.621, 1.395, 1.8], [2.241, 5.827, 10.222], [0.169, 8.817, 3.571], [8.497, 6.042, 8.594], [7.069, 3.775, 8.562], [5.632, 2.398, 5.206], [3.109, 5.175, 1.742], [5.905, 9.318, 9.567], [10.719, 6.764, 5.697], [5.104, 6.869, 2.769], [8.502, 9.023, 9.043], [8.21, 3.189, 3.766], [0.239, 4.558, 7.604], [1.579, 8.409, 1.071], [8.882, 0.196, 10.772], [0.982, 3.506, 2.351], [7.743, 5.371, 5.967], [3.212, 5.709, 7.562], [4.491, 0.847, 9.777], [1.074, 0.778, 6.477], [7.71, 1.367, 2.009], [8.743, 0.594, 7.11], [5.476, 4.646, 6.415], [5.31, 0.664, 3.381], [10.297, 9.691, 1.233], [10.551, 9.615, 6.191], [7.948, 8.952, 6.289], [10.451, 1.273, 4.244], [6.399, 10.419, 1.068], [0.423, 6.143, 1.774], [3.717, 9.666, 10.662], [9.412, 3.64, 1.751], [6.354, 7.32, 7.585], [4.083, 1.02, 7.169], [10.759, 4.833, 10.336], [9.837, 7.625, 10.91], [6.615, 8.884, 3.341], [7.008, 0.175, 5.048], [8.01, 5.188, 0.369], [4.07, 3.207, 9.82], [3.265, 2.17, 2.127], [4.092, 4.33, 4.034], [4.265, 9.216, 2.085], [2.419, 10.774, 8.622], [1.64, 0.037, 2.59], [5.716, 10.189, 7.262], [4.504, 7.236, 10.833], [1.605, 3.023, 10.842]], "Ti": [[7.285, 0.835, 0.121], [7.103, 7.281, 2.531], [10.658, 10.904, 2.933], [0.361, 3.526, 9.022], [4.896, 5.102, 2.45], [10.219, 2.914, 3.326], [4.384, 2.409, 3.494], [4.272, 8.279, 3.882], [7.003, 8.907, 7.907], [1.12, 7.887, 5.087], [5.364, 8.726, 0.385], [1.529, 1.842, 1.56], [8.206, 2.098, 8.183], [0.544, 5.106, 5.831], [2.835, 1.693, 9.793], [6.897, 5.554, 7.551]]}}, "structure_relaxed_by_dft": {"cubic_cell_side_angstrom": 10.947, "positions_angstrom": {"Nb": [[3.785, 5.372, 5.804], [5.151, 0.408, 5.591], [6.997, 10.809, 2.986], [3.649, 6.625, 9.261], [10.59, 7.918, 1.981], [0.927, 9.855, 7.715], [2.648, 9.831, 1.306], [9.922, 9.663, 10.075], [5.721, 3.929, 10.023], [1.536, 4.88, 0.928], [8.922, 10.445, 5.697], [7.598, 3.722, 1.823], [9.263, 5.984, 10.271], [7.057, 3.735, 5.212], [4.309, 10.246, 8.733], [2.457, 1.913, 6.464]], "O": [[0.442, 8.602, 8.985], [1.923, 8.741, 6.456], [8.871, 10.311, 3.625], [5.783, 3.196, 2.599], [5.351, 5.551, 9.048], [3.598, 8.356, 8.537], [8.974, 7.326, 2.662], [6.983, 5.31, 2.92], [9.779, 2.642, 8.985], [2.592, 8.172, 3.77], [2.009, 6.103, 5.087], [10.675, 10.927, 8.913], [6.937, 7.781, 0.877], [2.27, 3.727, 5.955], [4.51, 6.966, 5.252], [7.978, 2.826, 6.416], [1.893, 2.474, 8.398], [2.071, 0.59, 0.198], [3.374, 1.369, 4.833], [5.555, 4.819, 0.708], [4.436, 9.781, 5.01], [6.979, 2.779, 0.166], [7.079, 1.172, 9.176], [10.65, 4.065, 4.63], [10.63, 1.397, 1.842], [2.251, 5.816, 10.233], [0.168, 8.823, 3.579], [8.497, 6.077, 8.632], [7.102, 3.809, 8.59], [5.629, 2.403, 5.209], [3.128, 5.153, 1.718], [5.921, 9.346, 9.586], [10.753, 6.77, 5.694], [5.115, 6.868, 2.748], [8.519, 9.05, 9.069], [8.223, 3.182, 3.771], [0.265, 4.567, 7.602], [1.562, 8.446, 1.056], [8.901, 0.218, 10.774], [0.975, 3.509, 2.329], [7.738, 5.391, 5.983], [3.226, 5.756, 7.556], [4.488, 0.838, 9.807], [1.086, 0.789, 6.484], [7.714, 1.359, 2.015], [8.762, 0.642, 7.116], [5.482, 4.641, 6.43], [5.317, 0.663, 3.383], [10.29, 9.717, 1.252], [10.543, 9.669, 6.238], [7.96, 9.013, 6.316], [10.379, 1.232, 4.276], [6.435, 10.423, 1.061], [0.434, 6.168, 1.755], [3.726, 9.672, 10.686], [9.428, 3.62, 1.749], [6.356, 7.34, 7.61], [4.096, 1.037, 7.192], [10.777, 4.85, 10.347], [9.846, 7.651, 10.946], [6.593, 8.88, 3.355], [7.026, 0.191, 5.049], [8.041, 5.199, 0.402], [4.069, 3.207, 9.863], [3.25, 2.167, 2.151], [4.124, 4.333, 4.029], [4.286, 9.215, 2.068], [2.419, 10.796, 8.633], [1.635, 0.038, 2.6], [5.719, 10.212, 7.282], [4.533, 7.233, 10.838], [1.596, 3.023, 10.855]], "Ti": [[7.3, 0.838, 0.1], [7.106, 7.276, 2.547], [10.658, 10.892, 2.945], [0.373, 3.536, 9.027], [4.899, 5.098, 2.44], [10.187, 2.889, 3.335], [4.396, 2.4, 3.516], [4.319, 8.283, 3.88], [7.016, 8.932, 7.923], [1.162, 7.889, 5.069], [5.38, 8.75, 0.385], [1.53, 1.837, 1.575], [8.211, 2.125, 8.188], [0.55, 5.116, 5.824], [2.84, 1.701, 9.815], [6.908, 5.58, 7.585]]}}, "run_times": ["melt and quench on the learned potential PET-MAD-S 1.6 (with VASP's single points, to correct its pressure), 6 runs (97 to 104 atoms): 4,145 to 9,961 s each on 4 vCPUs (AMD EPYC, Intel Xeon).", "r²SCAN+rVV10 relaxation in VASP, 6 runs (97 to 104 atoms): 316 to 1,479 s each on 16 vCPUs (AMD EPYC, Intel Xeon).", "r²SCAN response to a field in VASP, 4 runs (97 to 104 atoms): 2,113 to 3,486 s each on 16 vCPUs (AMD EPYC).", "r²SCAN+rVV10 force constants in VASP, 4 runs (97 to 104 atoms): 808 to 1,146 s each on 16 vCPUs (AMD EPYC, Intel Xeon).", "r²SCAN+rVV10 elastic constants in VASP, 6 runs (97 to 104 atoms): 879 to 1,743 s each on 16 vCPUs (AMD EPYC, Intel Xeon).", "HSE06 levels in VASP, 4 runs (97 to 104 atoms): 226 to 366 s each on 16 vCPUs (AMD EPYC).", "r²SCAN optical spectrum in VASP, 4 runs (97 to 104 atoms): 661 to 933 s each on 16 vCPUs (AMD EPYC)."]}